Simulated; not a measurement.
{"formula": "Sr8RhGa2", "space_group": "C2/m", "property": "magnetic ground state among collinear orders", "method": {"name": "r²SCAN", "program": "dft", "known_error": "On metals with no moment on V to Ni or in an f shell in our tests, it told rightly whether a magnet has a net moment or is an antiferromagnet in 4 of 7, gave moments to 7 of 18 that have no magnetic order, and made weak magnets' moments several times too large. Its competing phases and elements may have used any of our builds. Put on one zero, their energies agreed within 0.13 meV per atom in nine of ten, but about one magnetic run in fifty ended in another state."}, "notes": ["The moments are spins alone, and a site's is that within a sphere whose radius is about 0.4 of its atom's shortest bond.", "A label such as Sr1 counts that element's sites, in the structure's order.", "r²SCAN can give a metal moments that are too large, or that the real one lacks, and can choose the wrong order."], "caution": "Some of these results are doubtful; see the notes after them.", "structure": {"cell": {"a": 19.743, "b": 5.629, "c": 7.601, "beta": 108.07}, "sites": [["Sr", "4i", 0.0921, 0, 0.4151], ["Sr", "4i", 0.1599, 0, 0.9558], ["Sr", "4i", 0.2909, 0, 0.6904], ["Sr", "4i", 0.4677, 0, 0.195], ["Rh", "2a", 0, 0, 0], ["Ga", "4i", 0.3164, 0, 0.291]], "relaxed_in": "r²SCAN", "starting_structure": "a calculated one from the Alexandria database"}, "values": {"magnetic_order": "antiferromagnetic", "kind_of_order_is_decided_in_this_method": true, "net_moment_μB_per_formula_unit": 0.0, "site_moments_μB": {"Sr1": [0.06, -0.06], "Sr2": [0.04, -0.04], "Rh": [0.41, -0.41]}, "list_of_orders": [{"order": "the ground state's order (spins opposed in all of the Rh–Rh pairs at 5.62 Å, none at 7.56 Å and half at 10.30 Å)", "energy_meV_per_magnetic_atom": -64}, {"order": "spins opposed in all of the Rh–Rh pairs at 5.62 Å, all at 7.56 Å and half at 10.30 Å", "energy_meV_per_magnetic_atom": -49}, {"order": "spins opposed in none of the Rh–Rh pairs at 5.62 Å, all at 7.56 Å and all at 10.30 Å (0.2 μB on Rh)", "energy_meV_per_magnetic_atom": -19.8}, {"order": "spins opposed in none of the Rh–Rh pairs at 5.62 Å, all at 7.56 Å and none at 10.30 Å (0.3 μB on Rh)", "energy_meV_per_magnetic_atom": -5.7}, {"order": "parallel spins (0.2 μB on Rh)", "energy_meV_per_magnetic_atom": 0}]}, "ground_state": {"method": "r²SCAN", "program": "dft", "energy_above_hull_meV_per_atom": 88}, "notes_on_the_results": {"notes": ["By their coarse meshes of k-points, the list's energies can be several meV off.", "Spins are opposed in all of the Rh–Rh pairs at 5.63 Å and in none at 7.60 Å. The spins form alternating (110) layers, 5.4 Å apart.", "This is the lowest state found from seven collinear starts. The list's distances and energies, per Rh, are from rougher runs with fewer k-points, on the structure relaxed from parallel spins. With the two compared states relaxed and with the full k-points, this state lies 67 meV per Rh below parallel spins. The list leaves out further states, from −1.4 up.", "The ground state leaves out spin–orbit coupling, which is strong on Rh, and can change or remove the moments, and with them the order and any gap."]}}